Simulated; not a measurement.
{"property": "adsorption energy", "adsorbate": "SiH4", "adsorbate_name": "silane", "adsorbate_formula": "H4Si", "surface": "bare Ir(111)", "series": ["Adsorption of the hydrides of Si, P, S and Cl on bare Ir(111), changing the element", "Adsorption of the chlorosilanes on bare Ir(111), changing the number of Cl", "Adsorption of the methylsilanes on bare Ir(111), changing the number of methyl groups", "Adsorption of the dimethylaminosilanes on bare Ir(111), changing the number of amino groups", "Adsorption of SiHx on bare Ir(111), changing the number of H", "Adsorption of the compounds SiX4 on bare Ir(111), changing the ligands", "Adsorption of the compounds MH4 on bare Ir(111), changing the central atom M", "Adsorption of SiH4 on the close-packed faces of bare metals, changing the metal"], "definition": "The energy of the slab with one adsorbate, less those of the relaxed clean slab and the free adsorbate, so that a negative one means binding. It has no zero-point, thermal or spin–orbit term.", "method": "Plane-wave PAW DFT in our DFT code, with a dipole correction and Gaussian smearing of 0.2 eV, extrapolated to none. r²SCAN+rVV10 relaxed the slabs at a cutoff of 570 eV with a shifted 2×2 mesh, and their energies are single points with a shifted 3×3 mesh. rev-vdW-DF2, vdW-DF2 and RPBE each relaxed the lowest structure and its references again, with no search of its own (so a looser form may be lower in it) and with the slab scaled to its own lattice, at 510 eV (570 for vdW-DF2). VASP 6.6.1 repeated the main single points at 600 eV, from two starts of the spins and with a free moment. In at least one of VASP's single points the second start didn't finish, so the first was taken. The free adsorbate is in a box, at Γ with 0.01 eV of smearing. Our DFT code's cutoffs are the middle of a smooth edge, and its single points have its search for lower electronic states. The slab's runs have no spin.", "slab": "The slab was cut from the bulk crystal, with 4 atomic layers. The lowest 2 are held at the bulk's places. Its cell has 64 Ir, and one adsorbate on one side, which is 0.98 per nm².", "search": "The learned potential PET-MAD with D3 and another learned potential proposed poses from 208 starts and 48 further moves. DFT took a few steps in 7 trials, and went on to relax 4. The search was for the whole molecule, and didn't look for its reactions, whose products may lie much lower. Starts were put in contact, so a barrier may lie between the gas and a structure here.", "known_errors": "Against 21 measured energies of atoms, CH₃, CO and NO on late transition metals, most at a higher coverage than ours, r²SCAN+rVV10 failed our check. It missed them by 0.55 eV on average (23% of their mean), always binding too strongly, and changes between like cases by 0.14 eV (38%). The other methods' errors in the energies were 20% in rev-vdW-DF2, 8% in vdW-DF2 and 8% in RPBE. For CO and NO alone r²SCAN+rVV10's error was 51%, and it put CO on another site on 4 of 5 metals where it is measured on top. None of those adsorbates had Si. Against the RPA on its own structures, on Cu, Ru, Mo and TiN, r²SCAN+rVV10 bound molecules more strongly by 0.42 eV on average (44%, in 38 cases), and atoms and radicals by 0.45 eV (12%, in 17). rev-vdW-DF2 did so by 21% and 13%. In 70 random cases, two searches that were at least as thorough as this one differed by over 0.05 eV in five (by up to 1.2 eV, or about 50%), and in a sixth only one of them found a minimum with the molecule whole. So a lower structure is missed in a few per cent or more. In 25 cases, 1.3 to 2 times the area moved the energy by 0.02 eV on average (1%), and 0.19 at most. On ten metallic faces two more held layers moved CO's and O's energies by 0.06 eV on average (2%), and by 0.13 at most. ", "outcome": "No start stayed whole when DFT relaxed it, even one that began with no bond to the surface, so there is no value for the whole adsorbate. The rest is for the lowest product of those starts or of the same at other sites, which needn't be the lowest that there is.", "in_r²SCAN+rVV10": {"geometry": {"about": "A bond here is a distance within 0.4 Å of the sum of two covalent radii, or 0.3 Å with H.", "binding": "It is split into SiH (bonded to the surface's Ir) and 3 × H (bonded to the surface's Ir). Within the adsorbate 3 Si–H bonds opened.", "bonds_to_the_surface": {"adsorbate Si (which had bonds to 4 H) to surface Ir": {"ang": [2.28, 2.32, 2.32], "bond_index_ICOBI": [0.67, 0.53, 0.53]}, "adsorbate H (which had bonds to 1 Si) to surface Ir": {"ang": [1.6, 1.6, 1.79, 1.94, 1.94], "bond_index_ICOBI": [0.51, 0.51, 0.27, 0.19, 0.19]}}, "height_of_its_lowest_Si_over_the_outermost_Ir_ang": 1.74, "its_most_changed_bonds_free_and_adsorbed_ang": {"Si–H": [[1.481, 1.478]]}, "largest_move_in_the_slab_but_for_H_ang": {"Ir": 0.2}, "shortest_distance_to_its_periodic_images_ang": 6.29}, "rVV10's_term_within_the_whole_eV": -0.33, "bader_charges_e": {"net_on_the_adsorbate's_atoms": 1.27, "at_its_closest_bonds_before_and_after": {"adsorbate Si (which had bonds to 4 H)": [2.77, 2.2], "adsorbate H (which had bonds to 1 Si)": [-0.69, -0.07], "surface Ir": [-0.07, -0.52]}}, "dipole_of_the_free_adsorbate_debye": 0.0, "work_function_clean_and_covered_eV": [5.63, 5.01], "d_band_centre_of_the_clean_site_from_the_fermi_level_eV": {"Ir": -2.32}, "structure": {"about": "In Å, from the slab's nearest atom, with z along the outward normal.", "cell_ang": [[10.844, 0.0, 0.0], [-5.422, 9.391, 0.0], [0.0, 0.0, 24.0]], "adsorbate": ["Si 1.50 0.80 1.59", "H 1.40 3.00 1.51", "H 1.46 0.82 3.06", "H 4.14 -0.73 0.92", "H -0.46 -0.22 1.51"], "nearest_atoms_of_the_slab": ["Ir 0.00 0.00 0.00", "Ir 1.44 2.49 0.00", "Ir 2.85 0.02 -0.08", "Ir 4.17 -2.34 -0.16", "Ir 5.55 0.05 -0.16", "Ir -2.66 0.04 -0.19", "Ir 0.07 4.77 -0.19", "Ir 2.82 4.76 -0.19", "Ir -1.28 -2.33 -0.19", "Ir -1.31 2.42 -0.18", "Ir 4.19 2.42 -0.18", "Ir 1.44 -2.35 -0.18", "Ir 6.88 -2.31 -0.19", "Ir 2.80 -1.51 -2.35", "Ir 4.15 0.82 -2.35", "Ir 5.51 -1.52 -2.36"]}}, "as_the_other_functionals_relaxed_it": {"rev-vdW-DF2": {"lattice_longer_by_percent": 0.6, "bond_from_its_Si_to_Ir_ang": 2.3}, "vdW-DF2": {"lattice_longer_by_percent": 4.0, "bond_from_its_Si_to_Ir_ang": 2.33}, "RPBE": {"lattice_longer_by_percent": 1.4, "bond_from_its_Si_to_Ir_ang": 2.31}}, "orbital_levels_from_the_vacuum_eV": {"about": "An empty level within 1.2 eV of the vacuum is left out.", "r²SCAN+rVV10": {"free_adsorbate": {"highest_filled": -8.83}}}, "runs_below": "They are those on the slab with its adsorbate, and any that ran out of memory. The references' had like inputs, and are left out with their warnings. The first steps were stopped after six on purpose, which our DFT code can call a failure.", "run_times": ["relaxations with a learned potential, and not DFT (69 atoms): 17 s on one shared H100.", "search for poses with the learned potential PET-MAD-S 1.6.0 and D3 (69 atoms): 443 s on 16 vCPUs (Intel Xeon).", "r²SCAN+rVV10 first steps from several poses in our DFT code, 2 runs (69 atoms): 410 to 569 s each on 8 vCPUs (AMD EPYC).", "r²SCAN+rVV10 relaxation in our DFT code, 2 runs (69 atoms): 118 to 848 s each on 8 vCPUs (AMD EPYC, Intel Xeon).", "r²SCAN+rVV10 single point in our DFT code, 2 runs (69 atoms): 273 to 648 s each on 8 vCPUs (AMD EPYC).", "rev-vdW-DF2 relaxation in our DFT code (69 atoms): 100 s on 8 vCPUs (AMD EPYC).", "rev-vdW-DF2 single point in our DFT code (69 atoms): 117 s on 8 vCPUs (AMD EPYC).", "vdW-DF2 relaxation in our DFT code (69 atoms): 226 s on 8 vCPUs (AMD EPYC).", "vdW-DF2 single point in our DFT code (69 atoms): 126 s on 8 vCPUs (AMD EPYC).", "RPBE relaxation in our DFT code (69 atoms): 92 s on 8 vCPUs (AMD EPYC).", "RPBE single point in our DFT code (69 atoms): 110 s on 8 vCPUs (AMD EPYC)."]}